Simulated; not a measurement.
{"formula": "FeAlAm3S7", "space_group": "P6_3", "property": "electric field gradients and quadrupole couplings", "method": {"name": "r²SCAN", "program": "dft", "known_error": "In our tests on 74 crystals, none a known magnet or with a U, 83 quadrupole couplings lay typically 10% from the measured ones, but small ones can be far off, and in four salts with nearly degenerate d orbitals Fe's Mössbauer splittings were mostly 1.6 to 3 times too large."}, "notes": ["The gradients are for atoms at rest. Vzz is the tensor's principal value of largest size. A coupling is the size of eQVzz/h, for the isotope's tabulated quadrupole moment Q (Stone, IAEA, INDC(NDS)-0833, 2021). A site's number counts its element's sites in the structure's order.", "Spin–orbit coupling is left out, which can move the gradients at and beside Am. In our tests it moved some heavy elements' by next to nothing, and Bi's in Bi₂Se₃ by over half.", "The gradients are those of the magnetic state, whose order, uneven filling of the orbitals or slight distortion can give a site a gradient or an asymmetry that the structure's symmetry forbids. Where it makes a site's atoms differ, the largest is given. An NQR line leaves out the hyperfine field of that order, which would split it.", "The remaining notes are on the crystal's structure and ground state.", "Nearly all the compounds of Am from which the hull is built are copies of like elements' compounds, so a missing competing phase is likelier than usual.", "A partly filled 5f shell has several states in r²SCAN, and a calculation can end in one that is up to 0.1 eV per atom above the lowest, with another gap and another ranking of the magnetic orders. In our tests against measurement, r²SCAN bound trivalent americium too weakly, by about 0.8 eV for each Am atom, and tetravalent by 0.4. So it can make americium divalent where it really isn't.", "The ground state's moments on americium are the spins alone, without the orbital moments that spin–orbit coupling brings. In trivalent americium, the usual kind, the orbital moment cancels the spin, so americium may really have no moment.", "r²SCAN puts the filled 5f levels of americium too high and the empty ones too low, which can close a gap, and then makes its magnetic order unreliable.", "Without a U, r²SCAN can turn an insulating sulfide or selenide with moments into a metal, as r²SCAN did GaV₄S₈ in our tests, though most such metals had no gap in HSE06 either.", "r²SCAN can give a metal moments that are too large, or that the real one lacks, and can choose the wrong order."], "caution": "Some of these results are doubtful; see the notes after them.", "structure": {"cell": {"a": 9.887, "c": 6.173}, "sites": [["Fe", "2a", 0, 0, 0], ["Al", "2b", "1/3", "2/3", 0.1107], ["Am", "6c", 0.1433, 0.3795, 0.6842], ["S", "2b", "1/3", "2/3", 0.4713], ["S", "6c", 0.0966, 0.5786, 0.963], ["S", "6c", 0.0928, 0.2288, 0.2701]], "relaxed_in": "r²SCAN", "starting_structure": "a guess, made by putting other elements into another crystal's structure, with its cell estimated from like compounds, by learned potentials and a fit to DFT's volumes"}, "values": {"sites": {"Fe": {"Vzz_1e21_V_per_m2": -2.27, "asymmetry": 0.0}, "Al": {"Vzz_1e21_V_per_m2": -0.21, "asymmetry": 0.0, "Vzz_axis": "along c (towards a neighbouring S)", "isotope": "27Al", "quadrupole_coupling_size_MHz": 0.738, "highest_NQR_line_MHz": 0.222}, "Am": {"Vzz_1e21_V_per_m2": null}, "S1": {"Vzz_1e21_V_per_m2": 4.16, "asymmetry": 0.0, "isotope": "33S", "quadrupole_coupling_size_MHz": 6.99, "highest_NQR_line_MHz": 3.49}, "S2": {"Vzz_1e21_V_per_m2": 2.52, "asymmetry": 0.88, "isotope": "33S", "quadrupole_coupling_size_MHz": 4.22, "highest_NQR_line_MHz": 2.37}, "S3": {"Vzz_1e21_V_per_m2": -2.34, "asymmetry": 0.48, "isotope": "33S", "quadrupole_coupling_size_MHz": 3.93, "highest_NQR_line_MHz": 2.04}}}, "ground_state": {"method": "r²SCAN", "program": "dft", "energy_above_hull_meV_per_atom": 12, "magnetic_order": "ferrimagnetic"}, "notes_on_the_results": {"notes": ["In 10²¹ V/m², Vzz comes out as −19.1 (asymmetry 0.62) at Am. That isn't given as a value, since the f shell may be partly filled, and this calculation can't be relied on for which of its orbitals are filled.", "By Löwdin's projections, Al's p orbital along the axis of Vzz holds 0.56 electrons, and the two across it 0.53 each on average. These counts move charge from anions to cations, so they compare only between sites with like neighbours, and to about 0.03 electron. In our tests an imbalance of under 0.2 electron followed the gradient poorly.", "At Fe, S1, S2 and S3, a coarser mesh of k-points may change the gradient by up to a quarter, or by 0.04 × 10²¹ V/m² where it is small.", "Where the asymmetry is near 1, Vzz's sign and axis say little.", "The remaining notes are on the crystal's structure and ground state.", "Spin–orbit coupling takes the ground state's density of states at the Fermi level from 0.63 to 0.82 per eV per atom. So large a change may come from a sharp peak, and is then unreliable."]}, "run_times": {"this_property": ["r²SCAN single point with electric field gradients, 2 runs (24 atoms, spin-polarised): 2.5 min (200 k-points) and 5.8 min (539 k-points) on 16 vCPUs (Intel Xeon).", "r²SCAN single point (24 atoms, 200 k-points, spin-polarised): 3.9 min on 16 vCPUs (Intel Xeon).", "Together these used 3.3 vCPU-hours."]}}